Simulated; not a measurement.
{"formula": "Cr2Pd9Au", "space_group": "P4/mmm", "property": "orbital make-up of the electronic states", "method": {"name": "r²SCAN, with Löwdin's projections of the states", "program": "our DFT code", "known_error": "In our tests on 61 crystals, our DFT code and VASP agreed within 0.05 eV on a centre and 1 point on a share nine times in ten, but another choice of orbitals often changes a share by 10 to 60% of itself, and typically moves a centre by 0.1 eV, or by 0.3 for an early metal's d and 0.7 for a metal's p."}, "notes": ["Our DFT code projects the states on free atoms' orbitals, made orthogonal by Löwdin's method, and our own script averages over energy, so counts and shares are approximate.", "A shell's centre is the mean energy of the middle 80% of its filled states, over all its element's atoms, and its marks are the means around their 10% and 90% points. Its count includes its share of the bonds, so a formally empty shell has one too.", "Energies are from the Fermi level, and states are counted down to −12 eV, or −17 for Cr 3d. A shell may have gaps between its marks, so its centre is a mean and needn't be a level. Weight in a distant band can pull a mark far out, and the centre too.", "Densities of states are of both spins, and are converged to about 5%, except beside narrow peaks and in dips. Those at the Fermi level are averaged over about 0.1 eV, so beside a steep edge they take in its tail.", "The rest of the states lies in shells that aren't named, such as most elements' outer s, or in no orbital, as between the atoms. Most metals' empty p shells aren't projected on, so their neighbours' counts and shares take in part of that weight.", "These states are calculated without spin–orbit coupling, which would split Au 5d.", "The remaining notes are on the crystal's structure and ground state.", "r²SCAN puts the magnetic metals Cr, Fe and Co too low in energy beside many of their compounds, so one that has been made can seem unstable, most of all where that element is among its competing phases.", "r²SCAN can give a metal moments that are too large, or that the real one lacks, and can choose the wrong order."], "values": {"filled_shells": {"Cr 3d": {"electrons_per_atom": 4.8, "centre_eV": -1.85, "lower_mark_eV": -4.3, "upper_mark_eV": -0.3}, "Pd 4d": {"electrons_per_atom": 9.3, "centre_eV": -2.64, "lower_mark_eV": -4.7, "upper_mark_eV": -0.6}, "Au 5d": {"electrons_per_atom": 9.7, "centre_eV": -4.06, "lower_mark_eV": -5.4, "upper_mark_eV": -1.3}}, "states_at_the_fermi_level_per_eV_per_atom": 1.4, "mean_states_per_eV_per_atom_in_ranges_from_the_fermi_level": {"−1.5 to 0 eV": 1.56, "−0.3 to 0 eV": 1.6, "0 to 0.3 eV": 0.87, "0 to 1.5 eV": 0.44}, "shares_at_the_fermi_level_percent": {"Pd 4d": 69, "Cr 3d": 23, "Au 5d": 2, "the rest": 6}, "states_at_the_fermi_level_per_eV_per_atom_of_its_element": {"Cr 3d": 1.91, "Pd 4d": 1.29, "Au 5d": 0.35}}, "structure": {"cell": {"a": 3.913, "c": 11.754}, "sites": [["Cr", "2g", 0, 0, 0.3345], ["Pd", "1c", 0.5, 0.5, 0], ["Pd", "2e", 0, 0.5, 0.5], ["Pd", "2h", 0.5, 0.5, 0.3374], ["Pd", "4i", 0, 0.5, 0.174], ["Au", "1a", 0, 0, 0]], "relaxed_in": "r²SCAN", "starting_structure": "a calculated one from the Alexandria database"}, "ground_state": {"method": "r²SCAN", "program": "our DFT code", "energy_above_hull_meV_per_atom": 1, "magnetic_order": "antiferromagnetic"}, "notes_on_the_results": {"notes": ["Within 1.5 eV of the Fermi level the density of states, per eV and atom and averaged over about 0.1 eV, is highest (2.07) at the lower end of that range. Within 1.5 eV of the Fermi level it is lowest (0.25) at the upper end of that range."]}, "run_times": {"this_property": ["Our DFT code, r²SCAN single point with density of states (24 atoms, 147 k-points, 864-point k-mesh for the density of states, spin-polarised): 2.6 min on 16 vCPUs (AMD EPYC)."]}}